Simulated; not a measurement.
{"formula": "Mg8NiSn2", "space_group": "Immm", "property": "relaxed structure and formation energy", "method": {"name": "r²SCAN", "program": "dft", "known_error": "On alloys and other crystals with few anions or none in our tests, it missed measured formation enthalpies by 0.05 eV per atom and volumes by 1.5% on average. Its competing phases and elements may have used any of our builds. Put on one zero, their energies agreed within 0.13 meV per atom in nine of ten, but about one magnetic run in fifty ended in another state."}, "notes": ["A learned potential took the relaxation's first steps, and DFT finished it. No distortion of lower symmetry was looked for, except any that an order of spins or orbitals brings, so the crystal may be unstable against one.", "The values with spin–orbit coupling rest on a further run, with no atom moved. All the others leave it out.", "The hull is built from a list of measured and predicted phases of these elements, in the same method. Most of those were relaxed by a learned potential and then loosely by DFT, which in a few left the potential's cell as it was.", "In our tests the cohesive energies of 22 transition metals missed by 0.4 eV per atom on average, and a compound carries its elements' errors in proportion.", "The states at the Fermi level are averaged over about 0.1 eV.", "A label such as Mg1 counts that element's sites, in the structure's order.", "The formation energy is relative to hcp Mg, ferromagnetic fcc Ni and grey Sn.", "r²SCAN puts grey tin, the reference for Sn, about 0.1 eV per atom too far below white tin, the metal (against the real difference in Mehl et al., arXiv:2010.07168). So a metal's formation energy can be about 0.1 eV too high for each Sn atom, as our fit to measured intermetallics also finds, with a wide scatter. That changes its energy above the hull only where elemental Sn is a competing phase."], "structure": {"cell": {"a": 4.852, "b": 6.641, "c": 14.406}, "sites": [["Mg", "4g", 0, 0.2238, 0], ["Mg", "4i", 0, 0, 0.1833], ["Mg", "8l", 0, 0.2477, 0.3711], ["Ni", "2b", 0, 0.5, 0.5], ["Sn", "4j", 0.5, 0, 0.3204]], "relaxed_in": "r²SCAN", "before_relaxation": {"source": "a calculated one from the Alexandria database", "space_group": "C2/m", "cell": {"a": 15.993, "b": 4.864, "c": 6.688, "beta": 113.95}, "sites": [["Mg", "4i", 0.1193, 0, 0.3879], ["Mg", "4i", 0.1349, 0, 0.8929], ["Mg", "4i", 0.3162, 0, 0.796], ["Mg", "4i", 0.4944, 0, 0.2183], ["Ni", "2a", 0, 0, 0], ["Sn", "4i", 0.3194, 0, 0.3202]]}}, "values": {"formation_energy_eV_per_atom": -0.105, "energy_above_hull_meV_per_atom": 71, "cohesive_energy_eV_per_atom": 2.36, "band_gap_eV": 0.0, "states_at_fermi_level_per_eV_per_atom": 0.31, "unenhanced_sommerfeld_coefficient_mJ_per_K2_per_mol_of_atoms": 0.74, "density_g_per_cm3": 3.51, "volume_Å3_per_atom": 21.1, "magnetic_order": "none", "formation_energy_with_spin_orbit_eV_per_atom": -0.105, "band_gap_with_spin_orbit_eV": 0.0, "states_at_fermi_level_with_spin_orbit_per_eV_per_atom": 0.31, "dimensions_of_bonding": 3, "is_polar": false, "nearest_neighbours_Å": {"Mg–Ni": 2.5, "Mg–Mg": 2.97, "Mg–Sn": 3.02}, "neighbours": {"Mg1": "2 Ni at 2.85 Å, 8 Mg (7 at 2.97 to 3.06 and 1 at 3.67 Å) and 2 Sn at 3.17 Å", "Mg2": "8 Mg (2 at 3.03, 4 at 3.05 and 2 at 3.17 Å) and 4 Sn (2 at 3.13 and 2 at 3.32 Å)", "Mg3": "1 Ni at 2.50 Å, 3 Sn (2 at 3.02 and 1 at 3.23 Å) and 5 Mg (2 at 3.05, 2 at 3.06 and 1 at 3.17 Å)", "Ni": "8 Mg (4 at 2.50 and 4 at 2.85 Å) [distorted cube]", "Sn": "12 Mg at 3.02 to 3.32 Å [anticuboctahedron]"}, "lowest_mixture_of_other_formulas": [{"formula": "Mg2Sn", "space_group": "Fm-3m", "share_of_atoms": 0.545, "formation_energy_eV_per_atom": -0.26, "structure_is_from": "the Materials Project"}, {"formula": "Mg2Ni", "space_group": "P6_222", "share_of_atoms": 0.273, "formation_energy_eV_per_atom": -0.123, "structure_is_from": "the Materials Project"}, {"formula": "Mg", "share_of_atoms": 0.182}], "energy_above_that_mixture_meV_per_atom": 71}, "notes_on_the_results": {"notes": ["The crystal's relaxation began in space group C2/m with 11 atoms in the primitive cell, and ended within 0.03 Å of the higher symmetry of space group Immm.", "Another structure of this formula, one from Alexandria in space group C2/m, lies 1 meV per atom above the crystal, which counts as a tie, and has nearly the same volume.", "No lower state came from starting with parallel or opposed spins."]}, "run_times": {"relaxation_and_ground_state": ["The learned potential PET-OMat, first guess at the structure, which DFT may not use (11 atoms): 10 s on 4 vCPUs (Intel Xeon).", "r²SCAN single point, 4 runs (11 atoms): from 9 s (144 k-points, light settings) to 19 s (192 k-points, light settings) on 4 vCPUs (AMD EPYC), summing to 61 s.", "r²SCAN single point, 6 runs (spin-polarised, light settings): from 9 s (11 atoms, 144 k-points) to 21 s (22 atoms, 96 k-points) on 16 vCPUs (AMD EPYC), summing to 83 s.", "r²SCAN relaxation, 2 runs (11 atoms): 17 s (200 k-points, 7 steps) and 17 s (384 k-points, 4 steps) on 16 vCPUs (AMD EPYC).", "r²SCAN single point with band energies (11 atoms, 192 k-points, bands at 278 k-points): 19 s on 16 vCPUs (AMD EPYC).", "r²SCAN single point with density of states (11 atoms, 72 k-points, 576-point k-mesh for the density of states): 14 s on 16 vCPUs (AMD EPYC).", "r²SCAN+SOC single point with density of states (11 atoms, 72 k-points, 576-point k-mesh for the density of states): 36 s on 16 vCPUs (AMD EPYC).", "Together these used 54 vCPU-minutes."]}}